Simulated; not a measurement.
{"formula": "GdAuOS", "space_group": "P222_1", "property": "relaxed structure and formation energy", "method": {"name": "r²SCAN", "program": "dft", "known_error": "On compounds other than oxides and halides in our tests, it missed measured formation enthalpies by 0.06 eV per atom and volumes by 1.6% on average. Its competing phases and elements may have used any of our builds. Put on one zero, their energies agreed within 0.13 meV per atom in nine of ten, but about one magnetic run in fifty ended in another state."}, "notes": ["The values with spin–orbit coupling rest on a further run, with no atom moved and the spins started along c. All the others leave it out.", "The hull is built from a list of measured and predicted phases of these elements, in the same method. Most of those were relaxed by a learned potential and then loosely by DFT, which in a few left the potential's cell as it was.", "In our tests the cohesive energies of 22 transition metals missed by 0.4 eV per atom on average, and a compound carries its elements' errors in proportion.", "A label such as Gd1 counts that element's sites, in the structure's order.", "Our list of phases has no other structure of this formula, so none was compared.", "The gap in r²SCAN is typically 20 to 30% too narrow, by our tests.", "r²SCAN can choose the wrong magnetic order, or give one to a crystal that really has none."], "structure": {"cell": {"a": 5.689, "b": 10.81, "c": 5.686}, "sites": [["Gd", "2c", 0, 0.3987, 0.25], ["Gd", "2d", 0.5, 0.6015, 0.25], ["Au", "2a", 0.6886, 0, 0], ["Au", "2c", 0, 0.7806, 0.25], ["O", "2b", 0.2518, 0.5, 0], ["O", "2b", 0.7517, 0.5, 0], ["S", "4e", 0.2909, 0.2111, 0.4647]], "relaxed_in": "r²SCAN", "before_relaxation": {"source": "a calculated one from the Open Quantum Materials Database", "space_group": "P2_1", "cell": {"a": 5.696, "b": 5.69, "c": 10.833, "beta": 91.88}, "sites": [["Gd", "2a", 0.0055, 0, 0.1008], ["Gd", "2a", 0.4942, 0, 0.8994], ["Au", "2a", 0.1879, 0.2742, 0.4969], ["Au", "2a", 0.4979, 0.0207, 0.281], ["O", "2a", 0.2485, 0.7492, 0.0002], ["O", "2a", 0.2513, 0.249, 0.9987], ["S", "2a", 0.2038, 0.3084, 0.2845], ["S", "2a", 0.2097, 0.2343, 0.7096]]}}, "values": {"formation_energy_eV_per_atom": -2.096, "energy_above_hull_meV_per_atom": 84, "cohesive_energy_eV_per_atom": 5.41, "band_gap_eV": 2.23, "gap_is_direct": false, "least_direct_gap_eV": 2.39, "density_g_per_cm3": 7.64, "volume_Å3_per_atom": 21.86, "magnetic_order": "antiferromagnetic", "kind_of_order_is_decided_in_this_method": true, "net_moment_μB_per_formula_unit": 0.0, "formation_energy_with_spin_orbit_eV_per_atom": -2.088, "band_gap_with_spin_orbit_eV": 2.14, "dimensions_of_bonding": 3, "is_polar": false, "nearest_neighbours_Å": {"Gd–O": 2.28, "Au–S": 2.29}, "neighbours": {"Gd1 and Gd2": "4 O at 2.28 to 2.30 Å and 2 S at 2.85 to 2.89 Å", "Au1 and Au2": "2 S at 2.29 to 2.32 Å (174 to 176° apart)", "O1 and O2": "4 Gd at 2.28 to 2.30 Å", "S": "2 Au at 2.29 and 2.32 Å (91° apart) and 2 Gd at 2.85 and 2.89 Å"}, "shortest_distances_of_other_pairs_Å": {"Au–Au": 3.28, "Gd–Au": 3.44, "Gd–Gd": 3.59}, "lowest_mixture_of_other_formulas": [{"formula": "Gd2O2S", "space_group": "P-3m1", "share_of_atoms": 0.625, "formation_energy_eV_per_atom": -3.422, "structure_is_from": "the Materials Project"}, {"formula": "Au2S", "space_group": "Pn-3m", "share_of_atoms": 0.375, "formation_energy_eV_per_atom": -0.112, "structure_is_from": "the Materials Project"}], "energy_above_that_mixture_meV_per_atom": 84}, "notes_on_the_results": {"notes": ["DFT reaches this structure both by itself and after a learned potential has taken the relaxation's first steps. No distortion of lower symmetry was looked for, except any that an order of spins or orbitals brings, so the crystal may be unstable against one.", "The crystal's relaxation began in space group P2_1 with 16 atoms in the primitive cell, and ended within 0.03 Å of the higher symmetry of space group P222_1.", "Through its 4 O and 2 S, each Gd shares edges with 6 Gd, and corners with 2 Gd (Gd–O–Gd 123°). That count leaves out Au.", "The formation energy is relative to ferromagnetic hcp Gd, fcc Au, O₂ molecules and orthorhombic S₈.", "The band gap is indirect, from the zone-boundary point k = (0.5, 0, 0.5) to the zone-boundary point k = (0, 0.5, 0). The least direct gap lies at the zone-boundary point k = (0, 0.5, 0). Here k is in the reciprocal axes of the conventional cell."]}, "run_times": {"relaxation_and_ground_state": ["The learned potential PET-OMat, first guess at the structure, which DFT may not use (16 atoms): 9 s on 4 vCPUs (AMD EPYC).", "r²SCAN single point, 7 runs (16 atoms, spin-polarised): from 25 s (36 k-points, light settings) to 51 s (36 k-points) on 4 vCPUs (Intel Xeon), summing to 4.1 min.", "r²SCAN single point, 20 runs (spin-polarised, light settings): from 11 s (16 atoms, 36 k-points) to 85 s (32 atoms, 16 k-points) on 16 vCPUs (Intel Xeon), summing to 11 min.", "r²SCAN relaxation, 10 runs (16 atoms, spin-polarised): from 27 s (18 k-points, 5 steps) to 2.1 min (36 k-points, 5 steps) on 16 vCPUs (Intel Xeon), summing to 9.0 min.", "r²SCAN single point with band energies, 7 runs (16 atoms, spin-polarised): from 21 s (18 k-points, bands at 15 k-points) to 3.2 min (120 k-points, bands at 23 k-points) on 16 vCPUs (Intel Xeon), summing to 11 min.", "r²SCAN+SOC single point with band energies (16 atoms, 18 k-points, bands at 15 k-points): 40 s on 16 vCPUs (Intel Xeon).", "Together these used 8.7 vCPU-hours."]}}